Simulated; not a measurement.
{"formula": "Ba5Os2O9Br2", "space_group": "P6_3/mmc", "property": "relaxed structure and formation energy", "method": {"name": "r²SCAN", "program": "dft", "known_error": "On oxides and halides in our tests, it missed measured formation enthalpies by 0.07 eV per atom and volumes by 1% on average. Its competing phases and elements may have used any of our builds. Put on one zero, their energies agreed within 0.13 meV per atom in nine of ten, but about one magnetic run in fifty ended in another state."}, "notes": ["A learned potential took the relaxation's first steps, and DFT finished it. No distortion of lower symmetry was looked for, except any that an order of spins or orbitals brings, so the crystal may be unstable against one.", "The values with spin–orbit coupling rest on a further run, with no atom moved and the spins started along c. All the others leave it out.", "The hull is built from a list of measured and predicted phases of these elements, in the same method. Most of those were relaxed by a learned potential and then loosely by DFT, which in a few left the potential's cell as it was.", "In our tests the cohesive energies of 22 transition metals missed by 0.4 eV per atom on average, and a compound carries its elements' errors in proportion.", "A label such as Ba1 counts that element's sites, in the structure's order.", "The formation energy is relative to bcc Ba, hcp Os, O₂ molecules and solid Br₂.", "Our list of phases has no other structure of this formula, so none was compared.", "Its gap is called direct or indirect in the zone of the magnetic cell, which is twice as large as the crystal's primitive cell and folds its bands.", "With spin–orbit coupling a gap in r²SCAN is usually too narrow, so it needn't be nearer the real one than the gap without.", "The magnetic orders were compared without spin–orbit coupling, which is strong on Os, and can change which is lowest.", "r²SCAN can choose the wrong magnetic order, or give one to a crystal that really has none."], "caution": "Some of these results are doubtful; see the notes after them.", "structure": {"cell": {"a": 5.889, "c": 25.6}, "sites": [["Ba", "2c", "1/3", "2/3", 0.25], ["Ba", "4f", "1/3", "2/3", 0.089], ["Ba", "4f", "1/3", "2/3", 0.672], ["Os", "4e", 0, 0, 0.1995], ["O", "6h", 0.8413, 0.6826, 0.25], ["O", "12k", 0.1578, 0.3156, 0.1603], ["Br", "4f", "1/3", "2/3", 0.5449]], "relaxed_in": "r²SCAN", "before_relaxation": {"source": "a guess, made by putting other elements into another crystal's structure, and relaxing or resizing it with learned potentials", "space_group": "P6_3/mmc", "cell": {"a": 5.872, "c": 25.607}, "sites": [["Ba", "2c", "1/3", "2/3", 0.25], ["Ba", "4f", "1/3", "2/3", 0.0896], ["Ba", "4f", "1/3", "2/3", 0.672], ["Os", "4e", 0, 0, 0.2008], ["O", "6h", 0.8407, 0.6814, 0.25], ["O", "12k", 0.1577, 0.3154, 0.1611], ["Br", "4f", "1/3", "2/3", 0.5453]]}}, "values": {"formation_energy_eV_per_atom": -2.358, "energy_above_hull_meV_per_atom": 0, "cohesive_energy_eV_per_atom": 5.39, "band_gap_eV": 1.32, "gap_is_direct": false, "least_direct_gap_eV": 1.38, "density_g_per_cm3": 5.92, "volume_Å3_per_atom": 21.36, "magnetic_order": "antiferromagnetic", "kind_of_order_is_decided_in_this_method": true, "net_moment_μB_per_formula_unit": 0.0, "formation_energy_with_spin_orbit_eV_per_atom": -2.356, "band_gap_with_spin_orbit_eV": 1.03, "dimensions_of_bonding": 3, "is_polar": false, "nearest_neighbours_Å": {"Os–O": 1.9, "Ba–O": 2.56, "Ba–Br": 3.25}, "neighbours": {"Ba1": "12 O (6 at 2.91 and 6 at 2.95 Å) [BaO₁₂ anticuboctahedron]", "Ba2": "3 O at 2.56 Å and 4 Br (1 at 3.43 and 3 at 3.58 Å)", "Ba3": "9 O (3 at 2.68 and 6 at 2.96 Å) and 1 Br at 3.25 Å", "Os": "6 O (3 at 1.90 and 3 at 2.07 Å) and 1 Os at 2.58 Å [OsO₆ octahedron, angles 85 to 95°]", "O1": "2 Os at 2.07 Å (77° apart) and 4 Ba (2 at 2.68 and 2 at 2.95 Å)", "O2": "1 Os at 1.90 Å and 4 Ba (1 at 2.56, 1 at 2.91 and 2 at 2.96 Å)", "Br": "5 Ba (1 at 3.25, 1 at 3.43 and 3 at 3.58 Å)"}, "shortest_distances_of_other_pairs_Å": {"Ba–Os": 3.47, "Ba–Ba": 3.94}, "lowest_mixture_of_other_formulas": [{"formula": "Ba2OsO5", "space_group": "Pnma", "share_of_atoms": 0.593, "formation_energy_eV_per_atom": -2.258, "structure_is_by_analogy": true}, {"formula": "Ba4OBr6", "space_group": "P6_3mc", "share_of_atoms": 0.204, "formation_energy_eV_per_atom": -2.667, "structure_is_from": "the Materials Project"}, {"formula": "Ba5Os2O10", "space_group": "Cc", "share_of_atoms": 0.189, "formation_energy_eV_per_atom": -2.366, "structure_is_by_analogy": true}, {"formula": "Os", "share_of_atoms": 0.015}], "energy_above_that_mixture_meV_per_atom": -30}, "notes_on_the_results": {"notes": ["Through its 12 O, Ba1 shares faces with 8 Ba and 6 Os, and corners with 6 Ba. Through its 3 O and 4 Br, Ba2 shares faces with 4 Ba, edges with 3 Ba, and corners with 7 Ba and 3 Os. Through its 9 O and 1 Br, Ba3 shares faces with 7 Ba and 3 Os, and corners with 7 Ba and 3 Os. Through its 6 O, Os shares faces with 6 Ba and 1 Os, and corners with 6 Ba.", "The relaxed crystal is itself among the listed phases, one built by analogy with a form of Ba₅Ru₂O₉Br₂.", "Its band edges weren't searched for again with spin–orbit coupling, so its gap with that may be too wide.", "Without a U, the gap in r²SCAN of a compound with moments on an open d shell can be several times too narrow."]}, "run_times": {"relaxation_and_ground_state": ["The learned potential PET-MAD, first guess at the structure, which DFT may not use (36 atoms): 12 s on 4 vCPUs (AMD EPYC).", "r²SCAN single point, 6 runs (36 atoms, 16 k-points): from 37 s (spin-polarised) to 75 s (spin-polarised, light settings) on 4 vCPUs (Intel Xeon), summing to 5.6 min.", "r²SCAN single point, 11 runs (spin-polarised): from 15 s (36 atoms, 16 k-points, light settings) to 90 s (72 atoms, 30 k-points) on 16 vCPUs (Intel Xeon), summing to 7.7 min.", "r²SCAN relaxation, 4 runs (spin-polarised): from 18 s (36 atoms, 16 k-points, 6 steps) to 1.8 min (72 atoms, 18 k-points, 6 steps) on 16 vCPUs (Intel Xeon), summing to 4.5 min.", "r²SCAN single point with band energies, 4 runs (72 atoms, spin-polarised): from 91 s (6 k-points, bands at 13 k-points) to 3.2 min (30 k-points, bands at 29 k-points) on 16 vCPUs (Intel Xeon), summing to 9.7 min.", "r²SCAN+SOC single point with band energies (72 atoms, 6 k-points, bands at 13 k-points): 6.4 min on 16 vCPUs (Intel Xeon).", "Together these used 7.9 vCPU-hours."]}}